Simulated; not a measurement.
{"formula": "Ba3Bi2(PO4)4", "space_group": "C2/c", "property": "point defect", "of": {"defect": "N on O's site", "site": ["O", "8f", 0.0651, 0.319, 0.4031]}, "method": {"name": "r²SCAN supercell at one k-point, searched from several starting structures in PBEsol, corrected for its size, and set against HSE06's band edges", "program": "VASP 6.6.1, with our DFT code for the band edges and the permittivity, and pydefect 0.10.1 for the correction", "known_error": "Twenty-four acceptors' levels were 0.26 eV from measured ones on average, and mostly too deep; formation energies were 0.5 eV off for Schottky and Frenkel pairs, nearly all in halides, and a like calculation of neutral oxygen vacancies was 0.8 eV off."}, "notes": ["The band edges are HSE06's, by our DFT code, 5.5 eV apart. Aligned by the mean electrostatic potential, HSE06's valence-band top lies 0.80 eV below r²SCAN's, and its conduction-band bottom 0.26 eV above r²SCAN's, whose gap is 4.48 eV with the supercell's settings. These values leave out spin–orbit coupling, which narrows the ground state's gap by 0.78 eV. Unless it is said below, a deep level stays put while those edges move, so its depth changes by that edge's shift.", "Only the nearest neighbours are listed, so longer bonds may be left out.", "The remaining notes are on the crystal's structure and ground state.", "With spin–orbit coupling a gap in r²SCAN is usually too narrow, so it needn't be nearer the real one than the gap without."], "caution": "Some of these results are doubtful; see the notes after them.", "structure": {"cell": {"a": 20.474, "b": 8.804, "c": 8.739, "beta": 109.99}, "sites": [["Ba", "4e", 0, 0.0548, 0.25], ["Ba", "8f", 0.2166, 0.0622, 0.7744], ["Bi", "8f", 0.0812, 0.4418, 0.6843], ["P", "8f", 0.1112, 0.2127, 0.9876], ["P", "8f", 0.1447, 0.3061, 0.4508], ["O", "8f", 0.0651, 0.319, 0.4031], ["O", "8f", 0.0737, 0.0889, 0.0467], ["O", "8f", 0.0795, 0.3736, -0.0034], ["O", "8f", 0.0949, 0.1934, 0.7987], ["O", "8f", 0.1695, 0.4263, 0.3517], ["O", "8f", 0.1733, 0.358, 0.6347], ["O", "8f", 0.1708, 0.1485, 0.4386], ["O", "8f", 0.1896, 0.2079, 0.0731]], "relaxed_in": "r²SCAN", "starting_structure": "a measured one from the Crystallography Open Database"}, "values": {"stable_charges": null, "transition_levels": null, "formation_energy_with_fermi_level_at_valence_band_top_eV": null, "formation_energy_with_fermi_level_in_mid_gap_eV": null}, "ground_state": {"method": "r²SCAN", "program": "our DFT code", "energy_above_hull_meV_per_atom": 0, "magnetic_order": "none"}, "notes_on_the_results": {"notes": ["Charges from +3 to −1 were calculated, in a supercell of 100 atoms whose images lie 11.1 Å apart. There, at one mean-value k-point, away from Γ, VASP relaxed 18 defect structures with PBEsol, and then, with r²SCAN, the best at each charge that the defect held. A relaxation stops, often at its first step in the second functional, once it is predicted to gain under 4 meV more in the first or 8 meV in the second, and that gain is counted. One that runs out of steps may have up to 50 meV left. The size correction (after Kumagai and Oba) uses a static permittivity of 9 to 26 by axis. Of three sites it is on the one that is lowest at a charge of −1, by 0.02 and 1.32 eV in PBEsol. Its other charges were started only there, and on another site its levels may differ. Of the eight sites that O has, only three were calculated.", "The defect's levels aren't settled, since at a charge of +3 a run didn't finish or didn't settle.", "The study goes on without counting those runs of the defect, so none of the numbers below is settled. As the Fermi level rises through the gap, the defect's charge goes from +3 to +2, then +1, then 0, then −1. (+3/+2) lies 0.23 eV above the valence-band top and 5.30 eV below the conduction-band bottom. (+2/+1) lies 1.21 eV above the valence-band top and 4.32 eV below the conduction-band bottom. (+1/0) lies 1.32 eV above the valence-band top and 4.22 eV below the conduction-band bottom. (0/−1) lies 1.88 eV above the valence-band top and 3.66 eV below the conduction-band bottom. A missing state could only deepen the acceptor level.", "At a charge of −1, it has 1 P at 1.61 Å and 1 Bi at 2.35 Å, where O had 1 P at 1.54 Å. At a charge of 0, with one unpaired electron and 72% of the atoms' spin on one N, it has 1 P at 1.65 Å, where O had 1 P at 1.54 Å. At a charge of +1, it has 1 O at 1.53 Å and 1 P at 1.71 Å, where O had 1 P at 1.54 Å, and lies 1.4 Å off the site, and one O atom has moved 1.3 Å towards the defect's site. At a charge of +2, with one unpaired electron and 56% of the atoms' spin on one N, it has 1 O at 1.39 Å, where O had 1 P at 1.54 Å (of which 1 P is now 1.75 Å away), and lies 1.5 Å off the site, and 2 O atoms have moved 0.8 to 1.0 Å off their sites. At a charge of +3, it has 1 O at 1.42 Å, where O had 1 P at 1.54 Å (of which 1 P is now 1.79 Å away), and lies 1.4 Å off the site, and one O atom has moved 1.0 Å towards the defect's site.", "Formation energy, not settled: 2.41 eV with the Fermi level in mid-gap (0.54 eV at the valence-band top and −0.35 eV at the conduction-band bottom), under the conditions of growth that favour the defect most, with chemical potentials, counted from the elements at 0 K, of −1.03 eV for N and −2.66 eV for O, in equilibrium with elemental Bi, N₂ gas at 1000 K and 1 bar, solid BiPO₄ from the Materials Project and solid Ba₂P₂O₇ from the Materials Project. Where the energy is below zero, the defect would form until it had moved the Fermi level.", "At a charge of 0 the defect can capture an electron from the conduction-band bottom, which frees 3.66 eV. Its luminescence isn't settled, since its levels aren't, so these numbers are only for information. The atoms then move, by 8.8 amu^½ Å in mass-weighted distance, and give 1.47 eV to phonons, so the emission peaks at 2.19 eV. Of that relaxation, 0.42 eV is the correction for the cell's size, mostly for the ions' polarisation beyond it. The motion and its forces are only those within the cell. By the forces that set off that motion, the phonons' mean energy is 58 meV, and so the Huang–Rhys factor is 25. That makes the band 0.69 eV wide at half its height in the cold, and 0.76 eV at 300 K. The two states' parabolas cross 0.82 eV up, which is the classical barrier to capture without light. Any error in HSE06's gap passes into these energies.", "At a charge of +3 at least one starting structure didn't settle, or rearranged the whole cell, and is left out. That near the valence-band top, and at so high a charge, (+3/+2) may not lie in the gap at all, given the error of the correction for the cell's size.", "The remaining notes are on the crystal's structure and ground state.", "The ground state's band edges weren't searched for again with spin–orbit coupling, so its gap with that may be too wide.", "Without spin–orbit coupling, a wide gap in r²SCAN of an oxide of Bi is typically within about 10% of the measured edge of absorption."]}, "run_times": {"this_property": ["Our DFT code, r²SCAN single point (50 atoms, 16 k-points): 9 s on 16 vCPUs (AMD EPYC).", "Our DFT code, HSE06 single point with band energies (50 atoms, 9 k-points, bands at 2 k-points): 3.1 min on 16 vCPUs (AMD EPYC).", "Our DFT code, r²SCAN single point with band energies (50 atoms, 32 k-points, bands at 4 k-points): 10 s on 16 vCPUs (AMD EPYC).", "Our DFT code, r²SCAN DFPT Γ-point phonons, permittivity and Born charges with their ground state (50 atoms, 16 k-points, further k-points of its own for the field's response): 2.1 min on 16 vCPUs (AMD EPYC).", "pydefect, finite-size charge corrections, 20 runs: 2 to 3 s each on 4 vCPUs, summing to 46 s.", "Its runs, timed or not, include those on the perfect crystal, and any on an element, but not those behind its hull of competing phases."]}}